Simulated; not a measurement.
{"formula": "Sr2Zn3In", "space_group": "Cm", "property": "orbital make-up of the electronic states", "method": {"name": "r²SCAN, with Löwdin's projections of the states", "program": "our DFT code", "known_error": "In our tests on 61 crystals, our DFT code and VASP agreed within 0.05 eV on a centre and 1 point on a share nine times in ten, but another choice of orbitals often changes a share by 10 to 60% of itself, and typically moves a centre by 0.1 eV, or by 0.3 for an early metal's d and 0.7 for a metal's p."}, "notes": ["Our DFT code projects the states on free atoms' orbitals, made orthogonal by Löwdin's method, and our own script averages over energy, so counts and shares are approximate.", "A shell's centre is the mean energy of the middle 80% of its filled states, over all its element's atoms, and its marks are the means around their 10% and 90% points. Its count includes its share of the bonds, so a formally empty shell has one too.", "In our tests against measurement (in arXiv:1505.05245 and arXiv:2007.11150), r²SCAN put the d states of Zn and Cd 1.6 to 3.2 eV too high.", "Energies are from the Fermi level, and states are counted down to −17 eV. A shell may have gaps between its marks, so its centre is a mean and needn't be a level. Weight in a distant band can pull a mark far out, and the centre too.", "Densities of states are of both spins, and are converged to about 5%, except beside narrow peaks and in dips. Those at the Fermi level are averaged over about 0.1 eV, so beside a steep edge they take in its tail.", "The rest of the states lies in shells that aren't named, such as most elements' outer s, or in no orbital, as between the atoms. Most metals' empty p shells aren't projected on, so their neighbours' counts and shares take in part of that weight.", "The empty d shell of Sr is projected on for the shares, and not for the counts.", "The d shell of Sr is wide enough to take in part of the neighbours' states, so its weight at the Fermi level can be too high.", "These states are calculated without spin–orbit coupling, which would split In 5p."], "structure": {"cell": {"a": 11.183, "b": 4.752, "c": 7.905, "beta": 133.81}, "sites": [["Sr", "2a", 0, 0, 0], ["Sr", "2a", 0.0867, 0, 0.5908], ["Zn", "2a", 0.3707, 0, 0.1767], ["Zn", "2a", 0.3897, 0, 0.5987], ["Zn", "2a", 0.7097, 0, 0.0221], ["In", "2a", 0.7084, 0, 0.4021]], "relaxed_in": "r²SCAN", "starting_structure": "a calculated one from the Alexandria database"}, "values": {"filled_shells": {"Zn 3d": {"electrons_per_atom": 10.0, "centre_eV": -7.22, "lower_mark_eV": -7.5, "upper_mark_eV": -6.9}, "In 5s": {"electrons_per_atom": 1.6, "centre_eV": -5.39, "lower_mark_eV": -7.5, "upper_mark_eV": -2.2}, "In 5p": {"electrons_per_atom": 3.6, "centre_eV": -1.66, "lower_mark_eV": -4.7, "upper_mark_eV": -0.3}}, "states_at_the_fermi_level_per_eV_per_atom": 0.45, "mean_states_per_eV_per_atom_in_ranges_from_the_fermi_level": {"−1.5 to 0 eV": 0.53, "−0.3 to 0 eV": 0.55, "0 to 0.3 eV": 0.43, "0 to 1.5 eV": 0.43}, "shares_at_the_fermi_level_percent": {"Sr 4d": 46, "In 5p": 17, "In 5s": 1, "Zn 3d": 1, "the rest": 35}, "states_at_the_fermi_level_per_eV_per_atom_of_its_element": {"Sr 4d": 0.63, "Zn 3d": 0.005, "In 5s": 0.027, "In 5p": 0.47}}, "ground_state": {"method": "r²SCAN", "program": "our DFT code", "energy_above_hull_meV_per_atom": 16, "magnetic_order": "none"}, "notes_on_the_results": {"notes": ["Within 1.5 eV of the Fermi level the density of states, per eV and atom and averaged over about 0.1 eV, is highest (0.68) at −0.55 eV. It stays above half of that from −1.38 to +0.78 eV. Within 1.5 eV of the Fermi level it is lowest (0.23) at +1.00 eV."]}, "run_times": {"this_property": ["Our DFT code, r²SCAN single point with density of states, 2 runs (6 atoms, 9×9×9 k-mesh, 16×16×16 k-mesh for the density of states): 46 to 98 s each on 16 vCPUs (AMD EPYC).", "Of these, the runs added for the analysis of the shells (methods run: r²SCAN) used 12 vCPU-minutes.", "Of these, the runs added for the analysis of the Fermi level (methods run: r²SCAN) used 26 vCPU-minutes.", "A calculation may also rest on runs that weren't added for it."]}}